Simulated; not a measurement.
{"material": "amorphous SiO₂/largely crystalline HfO₂ with an oxide layer of 75% Al and 25% Ti", "family": "dipole layers between amorphous silica and largely crystalline hafnia", "design": {"dopant": "Al", "codopant": "Ti", "share": 25}, "added_cations_1e14_per_cm2": {"Al": 5.44, "Ti": 1.81}, "method": "Learned potentials made this structure. NEP89 quenched the two films, and PET-MAD relaxed them, and then, with every mass set to 25 u, melted the middle of the stack at 5000 K, held it at 3200 K for 4.5 ps, cooled it to 1400 K in 9 ps and then to 100 K, and relaxed it. r²SCAN at 500 eV (PAW, Γ point, dipole correction) then relaxed it for up to 12 steps, towards 0.12 eV/Å. Atoms tagged 0 stayed where the potentials put them, and those tagged 2 moved as one body. The undoped stacks' and crystalline oxides' values were calculated beforehand in the DFT code, with the same PAW files. A threshold shift is the vacuum step of a blank, which is the same stack with a layer of HfO₂, less this stack's.", "check_against_measurements": "This method missed its check: for six elements, differences between mean shifts were 0.32 V off, where 0.25 was allowed and predicting no change gives 0.44. That supports a large change's direction, and not its size. The other quantities are unchecked. Measured with Al alone, in other stacks: +40 mV for each 10¹⁴/cm² (Suarez-Segovia et al., IEEE Electron Device Letters), and +0.12 V for 0.56 nm of its oxide (Zheng et al., IEEE Transactions on Electron Devices, 2022). Measured with Ti alone, in other stacks: about +0.25 V for 1 nm of its oxide (Maeng et al., Applied Physics Letters 96, 082905, 2010).", "limits": "There is no silicon channel, gate metal or fixed charge, and the layer was put at the interface by hand. The potentials have no explicit long-range electrostatics. PET-MAD's energies favour large dipoles more than r²SCAN's do, so it probably exaggerates differences between layers. The slab's free faces can set its gap. The melt's height is fixed by an assumed volume for each oxide, which the added thickness mostly repeats.", "note": "This is one small glass. Its step scatters from glass to glass by 0.6 to 1.2 V, depending on the layer, so only the mean of many is a prediction. A state's shares are as the DFT code divides it among the atoms, and another division would give other shares.", "zero_of_the_shifts": "The blank only adds HfO₂ to HfO₂, which should shift nothing, yet its vacuum step lies 0.26 ± 0.05 V from that of the stack with no layer, for an unknown cause. So the zero of these shifts is unsure by about that much, and those from the blank were mostly more negative than the measured ones.", "threshold_shift_of_all_cells_V": {"mean": 0.167, "standard_error": 0.069, "cells": 128, "mean_from_the_stack_with_no_layer": 0.431}, "r2SCAN": {"vacuum_step_hafnia_less_silica_eV": -1.353, "slab_gap_eV": 3.822, "highest_filled_state_shares": {"O": 0.95, "Si": 0.0, "Hf": 0.04, "Al": 0.01, "Ti": 0.0}, "lowest_empty_state_shares": {"O": 0.21, "Si": 0.0, "Hf": 0.06, "Al": 0.0, "Ti": 0.73}, "threshold_shift_V": -0.012, "largest_force_left_eV_per_angstrom": 0.102, "dopants": {"Al": {"effective_coordination_number": 4.06, "oxygen_bond_angstrom": 1.775, "share_of_its_oxygens_on_Si": 0.27, "share_of_its_oxygens_on_Hf": 0.59}, "Ti": {"effective_coordination_number": 4.29, "oxygen_bond_angstrom": 1.87, "share_of_its_oxygens_on_Si": 0.1, "share_of_its_oxygens_on_Hf": 0.7}}, "Si_O_Si_bridges": 45, "oxygens_on_one_Si": 6, "O_O_bonds": 0}, "structure_from_the_learned_potentials": {"cell_angstrom": [10.5, 10.5, 29.0], "elements": "O O O O O Si Si O Si Si Si Si O O O O O O Si O O O Si O Si Si O Si Si O O O O O O Si O O O O Si O O O O Si Si Si O O O Si Si Si O O O O O O O Si O O O Si O O Si Si O O Hf O O O Hf Hf O O O O Hf O O Hf O O Hf O Hf O O O Hf O O O O O Hf Hf O O O O O O O Hf O O O O O O O Hf Hf Hf Hf O O O O O Hf O O Hf Hf O O Hf Hf O O Hf Hf O Hf Hf O O Al Al Ti Al Al O O O Al O O O O Al O O O O O O Ti", "tags": "000111011101001011000011101100111010001100010100101011000010011110001111122112112121112111222211122221122222211211121122211122222212112112111221111111111111111111111", "positions_angstrom": [[0.65, 7.372, 8.823], [7.923, 1.244, 9.052], [8.606, 9.774, 6.038], [0.449, 0.969, 17.523], [3.191, 9.764, 10.573], [7.787, 6.975, 10.184], [7.054, 9.508, 6.481], [6.481, 7.292, 11.069], [7.931, 2.836, 9.391], [5.725, 7.868, 12.417], [3.577, 5.791, 7.414], [1.406, 1.309, 13.256], [9.646, 9.429, 8.346], [1.666, 3.479, 5.486], [8.816, 8.2, 10.298], [0.365, 2.667, 7.585], [9.979, 4.382, 12.608], [2.476, 5.953, 11.425], [6.63, 6.561, 7.217], [2.725, 1.775, 7.108], [2.504, 6.864, 6.814], [7.392, 6.573, 8.661], [3.601, 2.706, 12.054], [3.988, 1.16, 12.025], [5.93, 4.104, 11.307], [6.426, 0.661, 8.789], [5.526, 0.465, 10.071], [8.787, 4.47, 11.528], [10.016, 9.482, 6.778], [9.395, 3.806, 5.714], [9.009, 3.189, 10.54], [8.804, 5.791, 10.641], [5.391, 9.435, 12.135], [0.58, 0.2, 6.595], [7.416, 1.026, 13.781], [1.262, 1.297, 7.598], [8.175, 3.65, 8.027], [7.003, 2.709, 5.787], [6.47, 3.195, 10.061], [4.928, 5.173, 10.578], [0.353, 3.848, 6.438], [1.536, 0.612, 9.026], [5.041, 6.431, 7.505], [2.42, 2.688, 13.263], [3.737, 4.37, 6.668], [2.839, 6.515, 12.941], [5.783, 1.675, 6.097], [3.136, 2.977, 6.103], [7.262, 4.505, 12.137], [4.432, 2.27, 5.37], [1.364, 0.903, 11.706], [7.929, 3.869, 6.44], [3.303, 5.055, 10.371], [1.699, 10.393, 10.464], [6.676, 9.743, 8.054], [6.801, 7.912, 6.312], [5.627, 1.62, 7.731], [6.175, 0.134, 5.655], [4.263, 7.251, 12.714], [0.434, 5.36, 7.055], [0.163, 8.031, 6.361], [10.194, 8.495, 9.53], [0.62, 9.228, 10.611], [4.984, 3.426, 12.448], [1.938, 0.313, 14.376], [0.928, 6.899, 7.268], [2.892, 5.455, 8.845], [7.207, 5.324, 6.33], [4.551, 10.4, 11.198], [10.06, 3.637, 14.046], [2.993, 3.456, 10.747], [1.645, 7.484, 13.506], [10.1, 2.742, 18.259], [1.554, 0.164, 21.617], [10.299, 8.269, 23.628], [6.823, 6.567, 19.911], [6.826, 7.694, 17.909], [3.302, 1.581, 22.101], [3.232, 8.433, 16.595], [10.308, 1.252, 19.925], [6.803, 0.211, 23.572], [3.304, 1.287, 19.949], [10.3, 6.829, 22.104], [6.697, 7.678, 13.633], [5.354, 1.448, 17.983], [8.556, 5.305, 19.468], [5.05, 7.944, 21.814], [7.158, 8.668, 16.233], [1.611, 0.326, 19.236], [5.177, 3.955, 17.906], [5.051, 9.417, 23.202], [8.562, 5.415, 21.618], [3.301, 0.212, 23.574], [8.548, 7.941, 21.816], [6.803, 0.926, 15.603], [1.494, 8.897, 18.918], [8.252, 1.686, 18.205], [6.797, 8.27, 23.63], [5.051, 2.695, 21.81], [6.802, 5.46, 23.573], [5.051, 4.167, 23.201], [1.643, 5.033, 19.525], [8.895, 4.226, 17.548], [10.304, 5.46, 23.578], [3.301, 5.462, 23.575], [3.302, 8.271, 23.628], [8.562, 0.164, 21.618], [1.553, 5.414, 21.618], [10.303, 0.209, 23.575], [0.066, 7.652, 18.185], [8.659, 3.726, 14.728], [8.551, 2.692, 21.815], [3.266, 6.53, 19.951], [4.988, 0.204, 15.368], [0.334, 8.781, 16.198], [1.55, 7.942, 21.817], [10.371, 6.643, 19.953], [3.203, 10.251, 15.875], [3.3, 6.832, 22.103], [6.799, 6.831, 22.104], [1.551, 9.417, 23.203], [1.635, 6.378, 17.94], [8.664, 6.857, 18.076], [6.864, 2.81, 16.338], [5.056, 0.168, 21.617], [10.303, 3.02, 23.625], [8.552, 9.416, 23.203], [6.799, 3.021, 23.627], [1.554, 2.692, 21.814], [1.554, 4.166, 23.203], [8.363, 0.201, 19.535], [3.303, 3.02, 23.627], [4.034, 9.061, 19.178], [5.105, 5.249, 19.455], [6.8, 1.582, 22.102], [6.99, 4.016, 19.48], [6.774, 9.43, 19.035], [8.554, 4.166, 23.202], [5.083, 0.173, 19.512], [6.735, 1.308, 20.102], [3.549, 2.737, 17.885], [10.302, 1.579, 22.101], [5.052, 5.417, 21.616], [3.409, 4.045, 19.62], [7.807, 4.338, 16.099], [6.614, 2.754, 18.195], [3.284, 7.702, 18.292], [7.554, 7.343, 15.061], [2.488, 3.918, 14.76], [9.273, 7.192, 14.596], [7.132, 5.953, 16.075], [4.978, 6.777, 18.017], [9.08, 0.583, 13.962], [9.998, 9.7, 13.489], [3.076, 5.287, 13.942], [10.366, 1.926, 13.641], [3.299, 3.055, 15.986], [9.976, 10.211, 16.818], [9.4, 9.443, 18.319], [1.535, 3.355, 18.181], [0.773, 4.002, 14.986], [10.211, 4.075, 19.785], [2.9, 0.671, 17.585], [8.869, 0.446, 15.726], [0.148, 8.238, 14.333]]}, "structure_after_r2SCAN": {"cell_angstrom": [10.5, 10.5, 29.0], "elements": "O O O O O Si Si O Si Si Si Si O O O O O O Si O O O Si O Si Si O Si Si O O O O O O Si O O O O Si O O O O Si Si Si O O O Si Si Si O O O O O O O Si O O O Si O O Si Si O O Hf O O O Hf Hf O O O O Hf O O Hf O O Hf O Hf O O O Hf O O O O O Hf Hf O O O O O O O Hf O O O O O O O Hf Hf Hf Hf O O O O O Hf O O Hf Hf O O Hf Hf O O Hf Hf O Hf Hf O O Al Al Ti Al Al O O O Al O O O O Al O O O O O O Ti", "tags": "000111011101001011000011101100111010001100010100101011000010011110001111122112112121112111222211122221122222211211121122211122222212112112111221111111111111111111111", "positions_angstrom": [[0.65, 7.372, 8.823], [7.923, 1.244, 9.052], [8.606, 9.774, 6.038], [0.605, 0.959, 17.45], [3.214, 9.774, 10.572], [7.821, 6.967, 10.172], [7.054, 9.508, 6.481], [6.522, 7.26, 11.064], [7.946, 2.832, 9.387], [5.746, 7.85, 12.384], [3.577, 5.791, 7.414], [1.472, 1.337, 13.231], [9.646, 9.429, 8.346], [1.666, 3.479, 5.486], [8.839, 8.197, 10.305], [0.365, 2.667, 7.585], [10.058, 4.393, 12.551], [2.478, 5.874, 11.428], [6.63, 6.561, 7.217], [2.725, 1.775, 7.108], [2.504, 6.864, 6.814], [7.392, 6.573, 8.661], [3.663, 2.69, 12.033], [4.036, 1.142, 12.058], [5.969, 4.116, 11.296], [6.426, 0.661, 8.789], [5.53, 0.485, 10.071], [8.838, 4.466, 11.497], [10.016, 9.482, 6.778], [9.395, 3.806, 5.714], [9.041, 3.176, 10.522], [8.847, 5.781, 10.6], [5.444, 9.423, 12.104], [0.58, 0.2, 6.595], [7.505, 1.083, 13.766], [1.262, 1.297, 7.598], [8.175, 3.65, 8.027], [7.003, 2.709, 5.787], [6.493, 3.203, 10.054], [4.948, 5.172, 10.571], [0.353, 3.848, 6.438], [1.536, 0.612, 9.026], [5.041, 6.431, 7.505], [2.482, 2.711, 13.234], [3.737, 4.37, 6.668], [2.874, 6.504, 12.904], [5.783, 1.675, 6.097], [3.136, 2.977, 6.103], [7.314, 4.511, 12.114], [4.432, 2.27, 5.37], [1.405, 0.929, 11.684], [7.929, 3.869, 6.44], [3.326, 5.021, 10.356], [1.721, 10.398, 10.458], [6.676, 9.743, 8.054], [6.801, 7.912, 6.312], [5.627, 1.62, 7.731], [6.175, 0.134, 5.655], [4.268, 7.259, 12.607], [0.434, 5.36, 7.055], [0.163, 8.031, 6.361], [10.21, 8.503, 9.531], [0.65, 9.226, 10.607], [5.032, 3.426, 12.436], [2.01, 0.337, 14.342], [0.928, 6.899, 7.268], [2.892, 5.455, 8.845], [7.207, 5.324, 6.33], [4.579, 10.393, 11.2], [10.159, 3.669, 13.999], [3.062, 3.407, 10.704], [1.696, 7.498, 13.445], [10.282, 2.753, 18.185], [1.738, 0.175, 21.543], [10.482, 8.28, 23.554], [7.008, 6.59, 19.839], [7.008, 7.724, 17.856], [3.485, 1.592, 22.027], [3.361, 8.494, 16.542], [10.49, 1.258, 19.85], [6.986, 0.222, 23.498], [3.482, 1.337, 19.873], [10.483, 6.84, 22.03], [6.665, 7.635, 13.634], [5.533, 1.456, 17.906], [8.738, 5.316, 19.397], [5.233, 7.955, 21.74], [7.291, 8.698, 16.174], [1.796, 0.331, 19.171], [5.343, 3.977, 17.856], [5.234, 9.428, 23.128], [8.745, 5.426, 21.544], [3.484, 0.222, 23.5], [8.731, 7.952, 21.742], [6.913, 0.964, 15.592], [1.609, 8.915, 18.836], [8.424, 1.713, 18.146], [6.98, 8.281, 23.556], [5.234, 2.706, 21.736], [6.986, 5.471, 23.499], [5.234, 4.178, 23.127], [1.803, 5.06, 19.452], [9.07, 4.246, 17.485], [10.487, 5.471, 23.504], [3.484, 5.473, 23.501], [3.485, 8.282, 23.554], [8.745, 0.175, 21.544], [1.736, 5.425, 21.544], [10.486, 0.22, 23.501], [0.231, 7.658, 18.084], [8.762, 3.787, 14.678], [8.734, 2.704, 21.741], [3.429, 6.558, 19.879], [5.1, 0.246, 15.317], [0.407, 8.755, 16.114], [1.734, 7.953, 21.743], [10.556, 6.646, 19.869], [3.321, 10.3, 15.809], [3.483, 6.843, 22.029], [6.982, 6.842, 22.03], [1.734, 9.428, 23.129], [1.81, 6.4, 17.859], [8.841, 6.866, 18.006], [7.023, 2.848, 16.309], [5.239, 0.179, 21.543], [10.486, 3.031, 23.551], [8.735, 9.426, 23.129], [6.982, 3.032, 23.553], [1.737, 2.703, 21.74], [1.737, 4.177, 23.128], [8.534, 0.224, 19.465], [3.486, 3.031, 23.553], [4.11, 9.129, 19.154], [5.267, 5.287, 19.383], [6.983, 1.594, 22.028], [7.16, 4.048, 19.416], [6.92, 9.46, 18.972], [8.738, 4.177, 23.128], [5.248, 0.19, 19.447], [6.906, 1.342, 20.022], [3.715, 2.767, 17.832], [10.486, 1.59, 22.027], [5.235, 5.428, 21.542], [3.573, 4.083, 19.554], [7.94, 4.377, 16.068], [6.787, 2.764, 18.163], [3.434, 7.744, 18.228], [7.62, 7.354, 15.007], [2.594, 3.937, 14.731], [9.318, 7.197, 14.472], [7.261, 5.987, 16.065], [5.144, 6.85, 17.977], [9.162, 0.62, 13.931], [10.064, 9.737, 13.443], [3.165, 5.327, 13.947], [10.444, 1.96, 13.623], [3.43, 3.054, 15.925], [10.11, 10.216, 16.752], [9.521, 9.444, 18.244], [1.704, 3.384, 18.109], [0.877, 4.04, 14.933], [10.382, 4.073, 19.72], [3.068, 0.708, 17.525], [8.983, 0.468, 15.691], [0.194, 8.249, 14.253]]}, "run_times": ["melt and quench of 2 cells with the learned potential PET-MAD, 64 runs (165 atoms): 2,324 to 6,083 s each on 4 vCPUs (AMD EPYC, Intel Xeon).", "r²SCAN relaxation, 128 runs (165 atoms): 109 to 715 s each on 16 vCPUs (AMD EPYC, Intel Xeon).", "HSE06 single point, 4 runs (165 atoms): 461 to 932 s each on 16 vCPUs (AMD EPYC, Intel Xeon)."]}